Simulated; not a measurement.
{"formula": "Sm2O3", "space_group": "C2/m", "property": "an insulator's quasiparticle gap, as photoemission measures it", "method": {"name": "G₀W₀, starting from the crystal as relaxed in r²SCAN", "program": "dft", "settings": {"start": "r²SCAN"}, "as_run": ["G₀W₀ from r²SCAN, by the DFT code, on the structure that r²SCAN relaxed in the DFT code, with the screening's full dependence on frequency and without spin–orbit coupling or phonons."], "by_quantity": ["band gap, least direct gap: G₀W₀ from r²SCAN"], "in_general": "One step of many-body perturbation theory corrects a starting functional's band edges for screened exchange and correlation. Excitons, phonons and spin–orbit coupling, which usually lower absorption edges, are left out. Started from r²SCAN it averaged 0.1 eV above 24 simple solids' measured gaps, and started from HSE06 0.3, scattering by 0.2. From r²SCAN, shallow filled d levels left gaps too narrow, by 1.4 eV in CuCl and 0.5 in ZnO, probably partly because our basis is incomplete. The DFT code calculates the quasiparticle levels. Our own scripts extrapolate them in plane waves and k-points, interpolate the corrections onto the crystal's denser bands, and for heavy atoms may estimate spin–orbit coupling from its effect in r²SCAN.", "caveats": ["Our PAW files hold the 4f electrons of Sm in the core, as those of a trivalent ion, so its 4f moments and levels are left out unless a method treats that shell by name."]}, "notes": ["G₀W₀ from r²SCAN, by the DFT code, on the structure that r²SCAN relaxed in the DFT code, with the screening's full dependence on frequency and without spin–orbit coupling or phonons.", "The 4f electrons of Sm are held in the core, so this is the gap between the other bands, and any 4f level inside it is missed. There is no harder PAW file with that core, so every run has the usual one for Sm."], "structure": {"cell": {"a": 14.233, "b": 3.614, "c": 8.856, "beta": 99.92}, "sites": [["Sm", "4i", 0.1348, 0, 0.4879], ["Sm", "4i", 0.1904, 0, 0.1377], ["Sm", "4i", 0.4663, 0, 0.188], ["O", "2a", 0, 0, 0], ["O", "4i", 0.027, 0, 0.6558], ["O", "4i", 0.2963, 0, 0.3744], ["O", "4i", 0.3248, 0, 0.0279], ["O", "4i", 0.3712, 0, 0.7155]], "relaxed_in": "r²SCAN", "starting_structure": "a measured one from the Crystallography Open Database"}, "values": {"band_gap_by_G₀W₀_from_r²SCAN_in_eV": 5.88, "least_direct_gap_by_G₀W₀_from_r²SCAN_in_eV": 6.02, "excess_of_the_least_direct_gap_over_the_band_gap_by_G₀W₀_from_r²SCAN_in_eV": 0.14}, "notes_on_the_results": {"notes": ["Band gap by G₀W₀: 5.88 eV, indirect, from Γ to the zone-boundary point k = (1, 0, 0). The least direct gap is 6.02 eV, at a point near k = (0.81, 0, −0.13). Here k is in the reciprocal axes of the conventional cell.", "In r²SCAN, G₀W₀'s two edge states lie 4.28 eV apart. With bare exact exchange in place of r²SCAN's exchange and correlation they would lie 13.6 eV apart, so screening takes back 7.7 eV. The quasiparticles' weights Z are 0.77 at the top and 0.83 at the bottom.", "Convergence: 24 k-points, with the screening and the empty bands cut off at 100 eV, give an unconverged 5.44 eV. Extrapolating the mesh, from 12 and 24 points, changes that by 0.00 eV. Extrapolating the basis, by runs with harder PAW files and cutoffs of up to 260 eV on a coarser mesh, and by a remainder that is fitted to higher cutoffs in small cells, changes it by +0.44 eV. The numerical error is about ±0.09 eV, mostly from the basis."], "on_the_method": {"caveats": ["The numerical error is about ±0.09 eV, mostly from the basis."], "uncertainty_of_the_calculation": {"band gap": "0.09 eV"}}}, "run_times": {"this_calculation": ["G₀W₀@r²SCAN quasiparticle energies with their ground state, 4 runs (15 atoms): from 76 s (3 k-points, 569 bands, 100 eV screening cutoff) to 4.8 min (12 k-points, 569 bands, 100 eV screening cutoff) on 4 vCPUs, summing to 14 min.", "G₀W₀@r²SCAN quasiparticle energies with their ground state, 2 runs (15 atoms): 4.1 min (3 k-points, 2,196 bands, 260 eV screening cutoff) and 5.9 min (24 k-points, 569 bands, 100 eV screening cutoff) on 16 vCPUs (AMD EPYC).", "r²SCAN single point with band energies (15 atoms, 60 k-points, bands at 6 k-points): 9 s on 4 vCPUs (AMD EPYC).", "Together these used 3.6 vCPU-hours."]}}